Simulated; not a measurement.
{"material": "amorphous Ba₀.₆Ta₀.₄O₁.₆ on monolayer MoSe₂", "family": "amorphous insulators on monolayer channels", "design": {"channel": "MoSe2", "host": "Ba", "guest": "Ta", "share": 0.4, "nitrogen": 0}, "what": "one cell of amorphous Ba₀.₆Ta₀.₄O₁.₆", "formula": "Ba21Ta14O56", "method": "Quenched from the melt with the learned potential PET-MAD, which also gave the vibrations, and relaxed with its cell in r²SCAN (our DFT code). The gap with vibrations is from one snapshot, so its difference from the gap at rest is noisy. A gap is at Γ. It passes over one filled level for every 20 anions, and up to as many empty ones that are spread over fewer than ten atoms. The optical permittivity is from r²SCAN in VASP.", "check_against_measurements": {"summary": "This method failed its check, against 20 barriers for holes by photoemission on MoS₂ and WS₂ of one or more layers. A change of insulator was 1.31 eV off (root mean square), where 0.5 was allowed and predicting no change gives 1.28. The values were 1.0 eV off, and the worst, one each of TiO₂ and ZnO, 2.5 eV. Three changes of channel on silica were 0.95 eV off, against 0.57. Six conduction edges by internal photoemission were from 0.4 eV too low to 1.4 eV too high. These figures are from before hydrogen was tethered to the anions in the melt. The channel's gap, which the barrier for electrons subtracts, is unchecked, as are the density, the permittivity and the bonds.", "properties": {}}, "caveats": ["By our own rule, a cell is partly crystallised if its cations' strongest Bragg peak is over half a perfect crystal's. Glassy ones have 0.15 to 0.4 of it, and some lie between.", "The hybrid's gaps of these glasses can miss those of real films by about 2 eV either way. Silica's is 9.9 eV against a measured 8.9 (Afanas'ev and Stesmans, 2000)."], "quench_ps": 13.8, "partly_crystallised": false, "density_g_cm3": 6.144, "optical_permittivity_zz": 3.385, "gap_ev": {"r2scan": 4.164, "hse06": 5.086, "dielectric_dependent_pbe0": 6.203, "dielectric_dependent_pbe0_with_vibrations": 6.035}, "cations": {"Ba": {"anions_around": 6.524, "median_bond_angstrom": 2.737}, "Ta": {"anions_around": 5.071, "median_bond_angstrom": 1.911}}, "largest_force_left_ev_angstrom": 0.04, "structure_from_learned_potential": {"lattice_angstrom": [[12.289, 0.0, 0.0], [0.0, 12.289, 0.0], [0.0, 0.0, 12.289]], "sites_fractional": [["Ba", 0.0544, 0.2524, 0.5359], ["O", 0.0753, 0.4693, 0.8888], ["O", 0.9721, 0.2841, 0.7433], ["Ba", 0.8464, 0.5402, 0.006], ["Ta", 0.375, 0.7736, 0.0403], ["O", 0.9408, 0.7095, 0.1067], ["Ba", 0.9165, 0.0637, 0.2213], ["O", 0.0579, 0.0751, 0.3857], ["O", 0.588, 0.1456, 0.0093], ["O", 0.0834, 0.1425, 0.9892], ["O", 0.3265, 0.8791, 0.6623], ["Ba", 0.0662, 0.7451, 0.9375], ["O", 0.5967, 0.6366, 0.2843], ["O", 0.7764, 0.0679, 0.4845], ["Ta", 0.1878, 0.1274, 0.3017], ["Ta", 0.6438, 0.0947, 0.4165], ["O", 0.1277, 0.0193, 0.1766], ["Ta", 0.9763, 0.3521, 0.268], ["Ba", 0.3383, 0.3741, 0.3748], ["O", 0.3067, 0.3391, 0.839], ["O", 0.8759, 0.7118, 0.8456], ["Ba", 0.4323, 0.045, 0.1693], ["O", 0.7032, 0.7195, 0.6933], ["O", 0.1555, 0.7143, 0.745], ["O", 0.0675, 0.2363, 0.2321], ["O", 0.9351, 0.7544, 0.6205], ["O", 0.0358, 0.7678, 0.3333], ["Ba", 0.1472, 0.3372, 0.044], ["Ta", 0.9973, 0.4312, 0.7645], ["Ta", 0.9145, 0.7339, 0.2536], ["Ba", 0.5419, 0.8194, 0.6018], ["Ta", 0.181, 0.0342, 0.0296], ["O", 0.4348, 0.1657, 0.7157], ["O", 0.2275, 0.2107, 0.4268], ["Ba", 0.6422, 0.1116, 0.6959], ["O", 0.4986, 0.8663, 0.0344], ["O", 0.6369, 0.0512, 0.271], ["Ba", 0.011, 0.0856, 0.8049], ["Ba", 0.7188, 0.5067, 0.4236], ["Ta", 0.7304, 0.0915, 0.9889], ["O", 0.4572, 0.6573, 0.1161], ["O", 0.0905, 0.9481, 0.6521], ["O", 0.2219, 0.4513, 0.2122], ["Ba", 0.2258, 0.82, 0.2907], ["O", 0.2523, 0.6845, 0.1133], ["O", 0.3365, 0.6082, 0.3174], ["O", 0.4566, 0.4591, 0.1889], ["O", 0.7031, 0.4753, 0.2027], ["Ta", 0.8423, 0.6616, 0.696], ["Ta", 0.3215, 0.5435, 0.1499], ["O", 0.0301, 0.4126, 0.3953], ["O", 0.9703, 0.4311, 0.1405], ["O", 0.3506, 0.7439, 0.8979], ["O", 0.3351, 0.3639, 0.5993], ["O", 0.8333, 0.8597, 0.2809], ["O", 0.7848, 0.091, 0.8474], ["Ba", 0.6695, 0.2793, 0.1962], ["Ta", 0.5938, 0.548, 0.1263], ["Ba", 0.948, 0.9191, 0.4893], ["Ba", 0.0334, 0.6029, 0.4885], ["O", 0.0867, 0.4683, 0.6511], ["O", 0.1984, 0.1775, 0.6791], ["O", 0.2908, 0.2026, 0.2084], ["O", 0.3125, 0.4885, 0.0088], ["O", 0.5062, 0.6291, 0.4982], ["O", 0.8472, 0.2837, 0.3034], ["O", 0.8691, 0.5114, 0.7817], ["O", 0.8137, 0.1796, 0.0761], ["O", 0.3122, 0.105, 0.995], ["O", 0.5433, 0.0251, 0.5069], ["Ba", 0.3309, 0.0516, 0.5316], ["Ba", 0.3964, 0.9724, 0.8439], ["Ba", 0.2729, 0.5484, 0.8031], ["Ta", 0.3183, 0.2643, 0.7086], ["O", 0.2899, 0.898, 0.0849], ["O", 0.1381, 0.9411, 0.9176], ["O", 0.8422, 0.5593, 0.5769], ["O", 0.6092, 0.2407, 0.4093], ["O", 0.5788, 0.9394, 0.7648], ["O", 0.6769, 0.6613, 0.0623], ["Ba", 0.4398, 0.3124, 0.9962], ["Ba", 0.6879, 0.807, 0.8918], ["O", 0.864, 0.6149, 0.3276], ["Ba", 0.6421, 0.8361, 0.1948], ["O", 0.2901, 0.0155, 0.3335], ["Ta", 0.1826, 0.8275, 0.6486], ["Ta", 0.4698, 0.6693, 0.36], ["O", 0.7488, 0.9535, 0.0444], ["O", 0.4592, 0.8184, 0.3511], ["O", 0.5964, 0.4487, 0.0122], ["O", 0.1758, 0.778, 0.5085]]}, "structure_after_r2scan": {"lattice_angstrom": [[11.539, -0.906, 0.694], [-0.906, 12.143, -0.074], [0.694, -0.074, 12.291]], "sites_fractional": [["Ba", 0.0444, 0.2223, 0.5029], ["O", 0.0892, 0.4506, 0.8119], ["O", 0.9294, 0.2765, 0.7005], ["Ba", 0.8081, 0.5584, 0.0263], ["Ta", 0.3867, 0.7504, 0.0336], ["O", 0.9225, 0.7185, 0.1331], ["Ba", 0.9238, 0.0308, 0.2066], ["O", 0.0845, 0.0314, 0.3536], ["O", 0.6649, 0.1872, 0.0153], ["O", 0.1845, 0.215, 0.9391], ["O", 0.3148, 0.9127, 0.6176], ["Ba", 0.081, 0.791, 0.9637], ["O", 0.4801, 0.6471, 0.3513], ["O", 0.8459, 0.0865, 0.4756], ["Ta", 0.2093, 0.1304, 0.2688], ["Ta", 0.7097, 0.1128, 0.4084], ["O", 0.1362, 0.0204, 0.1333], ["Ta", 0.9618, 0.3306, 0.2637], ["Ba", 0.3361, 0.4208, 0.4373], ["O", 0.385, 0.3775, 0.805], ["O", 0.8722, 0.7253, 0.862], ["Ba", 0.4782, 0.0431, 0.1095], ["O", 0.7272, 0.6816, 0.6877], ["O", 0.182, 0.7602, 0.7657], ["O", 0.0698, 0.2266, 0.2418], ["O", 0.9895, 0.7284, 0.6353], ["O", 0.9863, 0.7641, 0.3432], ["Ba", 0.0676, 0.3667, 0.9988], ["Ta", 0.9836, 0.4274, 0.7052], ["Ta", 0.8468, 0.7118, 0.2785], ["Ba", 0.5864, 0.8018, 0.5748], ["Ta", 0.2264, 0.093, 0.0016], ["O", 0.4679, 0.16, 0.6979], ["O", 0.2536, 0.225, 0.3824], ["Ba", 0.6841, 0.1159, 0.6866], ["O", 0.529, 0.8448, 0.0469], ["O", 0.6252, 0.0739, 0.2842], ["Ba", 0.0592, 0.1163, 0.7843], ["Ba", 0.6944, 0.4478, 0.5031], ["Ta", 0.7869, 0.1026, 0.9825], ["O", 0.4349, 0.643, 0.1357], ["O", 0.0806, 0.9502, 0.641], ["O", 0.1059, 0.4561, 0.223], ["Ba", 0.1887, 0.8452, 0.2578], ["O", 0.2267, 0.6775, 0.1135], ["O", 0.2477, 0.6148, 0.3349], ["O", 0.3721, 0.4568, 0.2264], ["O", 0.569, 0.4487, 0.3257], ["Ta", 0.8664, 0.6454, 0.7272], ["Ta", 0.257, 0.5373, 0.1739], ["O", 0.9401, 0.3729, 0.4066], ["O", 0.8833, 0.3938, 0.1572], ["O", 0.4041, 0.7117, 0.8887], ["O", 0.4654, 0.3718, 0.5757], ["O", 0.7794, 0.8367, 0.3381], ["O", 0.8082, 0.0529, 0.8388], ["Ba", 0.6669, 0.296, 0.2077], ["Ta", 0.5409, 0.5482, 0.222], ["Ba", 0.9341, 0.9024, 0.493], ["Ba", 0.0263, 0.5825, 0.4458], ["O", 0.1032, 0.4459, 0.5866], ["O", 0.239, 0.228, 0.6467], ["O", 0.2984, 0.1905, 0.1307], ["O", 0.2671, 0.4743, 0.0351], ["O", 0.3779, 0.6589, 0.5639], ["O", 0.8323, 0.2057, 0.2856], ["O", 0.8809, 0.5139, 0.8192], ["O", 0.9311, 0.1684, 0.0171], ["O", 0.3845, 0.1003, 0.9462], ["O", 0.6112, 0.0041, 0.4993], ["Ba", 0.3999, 0.0598, 0.4732], ["Ba", 0.3835, 0.9367, 0.8067], ["Ba", 0.2925, 0.5643, 0.7594], ["Ta", 0.3872, 0.2797, 0.6879], ["O", 0.3071, 0.8756, 0.0391], ["O", 0.1575, 0.9895, 0.9015], ["O", 0.8813, 0.511, 0.622], ["O", 0.6561, 0.2364, 0.4679], ["O", 0.5979, 0.9178, 0.7348], ["O", 0.6849, 0.6559, 0.2041], ["Ba", 0.4214, 0.3447, 0.0016], ["Ba", 0.6906, 0.8337, 0.8775], ["O", 0.8179, 0.5827, 0.3608], ["Ba", 0.5965, 0.8452, 0.245], ["O", 0.3224, 0.0358, 0.2803], ["Ta", 0.1646, 0.8296, 0.635], ["Ta", 0.3463, 0.7061, 0.4277], ["O", 0.753, 0.9755, 0.066], ["O", 0.406, 0.8494, 0.3818], ["O", 0.5962, 0.4659, 0.098], ["O", 0.1901, 0.7588, 0.4933]]}, "run_times": ["r²SCAN and HSE06 on the channel in our DFT code, 2 runs (3 to 12 atoms): 10 to 58 s each on 16 vCPUs (AMD EPYC).", "melt, quench and vibrations of the glass with PET-MAD, 6 runs (91 atoms): 1,327 to 1,896 s each on 4 vCPUs (AMD EPYC).", "r²SCAN relaxation of the glass in our DFT code, 6 runs (91 atoms): 195 to 1,430 s each on 16 vCPUs (AMD EPYC, Intel Xeon).", "levels of the glass in our DFT code, once with HSE06 and twice with dielectric-dependent PBE0, 6 runs (91 atoms): 225 to 419 s each on 16 vCPUs (AMD EPYC).", "melt and quench of the film with PET-MAD, 16 runs (129 atoms): 1,557 to 2,532 s each on 4 vCPUs (AMD EPYC).", "relaxation of the sheet on the film with PET-MAD and D3, 16 runs (165 atoms): 388 to 920 s each on 4 vCPUs (AMD EPYC).", "r²SCAN+rVV10 relaxation of the stack in our DFT code, 16 runs (165 atoms): 110 to 252 s each on 16 vCPUs (AMD EPYC, Intel Xeon)."]}